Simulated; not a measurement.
{"formula": "CuCo3(PO4)4", "space_group": "Pm", "property": "magnetic ground state among collinear orders", "method": {"name": "r²SCAN+U (U = 3 eV on Cu and 2.3 eV on Co)", "program": "dft", "known_error": "On oxides and halides with a U in our tests, it told rightly whether a magnet has a net moment or is an antiferromagnet in 158 of 184, missed measured ordered moments by 0.3 μB on average, and gave an order to 10 of 11 that really have none. Its competing phases and elements may have used any of our builds. Put on one zero, their energies agreed within 0.13 meV per atom in nine of ten, but about one magnetic run in fifty ended in another state."}, "notes": ["The moments are spins alone, and a site's is that within a sphere whose radius is about 0.4 of its atom's shortest bond.", "A label such as Co1 counts that element's sites, in the structure's order.", "In our tests on oxides, the gap in r²SCAN with a U missed measured ones by 0.5 eV on average, and was about as often too wide as too narrow."], "caution": "Some of these results are doubtful; see the notes after them.", "values": {"magnetic_order": "antiferromagnetic", "kind_of_order_is_decided_in_this_method": false, "net_moment_μB_per_formula_unit": 0.0, "site_moments_μB": {"Co1": [3.0, -3.0], "Co2": [3.01, -3.01], "Co3": [2.97, -2.97], "O1": [0.13, -0.13], "O3": [0.14, -0.14], "O5": [0.12, -0.12], "O6": [0.1, -0.1], "O7": [0.16, -0.16], "O8": [0.06, -0.06], "O9": [0.03, -0.03], "O10": [0.1, -0.1, 0.0], "O11": [0.12, -0.12], "O12": [0.1, -0.1, 0.01, -0.01]}, "list_of_orders": [{"order": "the ground state's order (spins opposed in half of the Co1–Co3 pairs at 3.81 Å, half at 3.82 Å, all of the Co1–Co1 pairs at 4.83 Å, none of the Co2–Co3 pairs at 4.95 Å and all at 5.47 Å)", "energy_meV_per_magnetic_atom": -33}, {"order": "spins opposed in half of the Co1–Co3 pairs at 3.81 Å, half at 3.82 Å, all of the Co1–Co1 pairs at 4.83 Å, all of the Co2–Co3 pairs at 4.95 Å and all at 5.47 Å", "energy_meV_per_magnetic_atom": -32}, {"order": "spins opposed in half of the Co1–Co3 pairs at 3.81 Å, half at 3.82 Å, all of the Co1–Co1 pairs at 4.83 Å, none of the Co2–Co3 pairs at 4.95 Å and none at 5.47 Å", "energy_meV_per_magnetic_atom": -31}, {"order": "spins opposed in all of the Co1–Co3 pairs at 3.81 Å, all at 3.82 Å, none of the Co1–Co1 pairs at 4.83 Å, none of the Co2–Co3 pairs at 4.95 Å and all at 5.47 Å", "energy_meV_per_magnetic_atom": -25}, {"order": "parallel spins", "energy_meV_per_magnetic_atom": 0}]}, "structure": {"cell": {"a": 4.823, "b": 5.852, "c": 9.723, "beta": 92.43}, "sites": [["Cu", "1a", 0.0799, 0, -0.0218], ["Co", "1a", 0.3995, 0, 0.5075], ["Co", "1b", 0.5094, 0.5, 0.0693], ["Co", "1b", 0.9004, 0.5, 0.5495], ["P", "1a", 0.5441, 0, 0.1834], ["P", "1a", 0.8569, 0, 0.6801], ["P", "1b", 0.0276, 0.5, 0.8771], ["P", "1b", 0.325, 0.5, 0.376], ["O", "1a", 0.167, 0, 0.6561], ["O", "1a", 0.2276, 0, 0.1518], ["O", "1a", 0.5789, 0, 0.3409], ["O", "1a", 0.8225, 0, 0.8364], ["O", "1b", 0.0865, 0.5, 0.7238], ["O", "1b", 0.2647, 0.5, 0.2223], ["O", "1b", 0.6405, 0.5, 0.4046], ["O", "1b", 0.7229, 0.5, 0.901], ["O", "2c", 0.1946, 0.3019, 0.9514], ["O", "2c", 0.1831, 0.2953, 0.448], ["O", "2c", 0.6772, 0.2129, 0.1207], ["O", "2c", 0.6977, 0.2039, 0.6123]], "relaxed_in": "r²SCAN+U (U = 3 eV on Cu and 2.3 eV on Co)", "starting_structure": "a calculated one from the Materials Project"}, "ground_state": {"method": "r²SCAN+U", "program": "dft", "energy_above_hull_meV_per_atom": 84}, "notes_on_the_results": {"notes": ["By their coarse meshes of k-points, the list's energies can be several meV off.", "The crystal's relaxation moved far from the starting structure.", "Spins are opposed in half of the Co1–Co3 pairs at 3.81 Å and in half at 3.82 Å. The spins form alternating (1 1 −1) layers, 3.5 Å apart.", "This is the lowest state found from 25 collinear starts. The list's distances and energies, per Co, are from rougher runs with fewer k-points, on the structure relaxed from parallel spins. With the two compared states relaxed and with the full k-points, this state lies 33 meV per Co below parallel spins. The list leaves out further states, from −30 up.", "In its magnetic order, a distortion shifts atoms by up to 0.01 Å, which is averaged out in the structure that is given.", "The electrons with a U may settle in several states, and this is the lowest that a search found in this cell."]}}